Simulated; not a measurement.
{"formula": "CuSc2InS4", "space_group": "Cmcm", "property": "band gap under pressure", "method": {"name": "r²SCAN, from cells of slightly less and more volume with the shape and atoms relaxed, at 0 K", "program": "dft", "known_error": "In our tests of r²SCAN on nine mostly stiff crystals without moments, the gap's dE/d ln V was on average 1.0 eV from the measured one and its dE/dP 7 meV per GPa, though a soft crystal's error per GPa can be many times that."}, "notes": ["The remaining notes are on the crystal's structure and ground state.", "r²SCAN puts Cu's and Ag's filled d levels too high, so such a compound's gap is typically 0.6 to 1.1 eV too narrow, and can close."], "values": {"gap_slope_with_pressure_meV_per_GPa": -82.4, "gap_slope_with_log_volume_eV": 5.11, "least_direct_gap_slope_with_log_volume_eV": 4.02, "hydrostatic_bulk_modulus_GPa": 62.0}, "structure": {"cell": {"a": 3.753, "b": 12.985, "c": 13.232}, "sites": [["Cu", "4c", 0, 0.1678, 0.25], ["Sc", "8f", 0, 0.3671, 0.5633], ["In", "4c", 0, 0.8912, 0.25], ["S", "4a", 0, 0, 0], ["S", "4c", 0, 0.5671, 0.25], ["S", "8f", 0, 0.2609, 0.105]], "relaxed_in": "r²SCAN", "starting_structure": "a calculated one from the Alexandria database"}, "ground_state": {"method": "r²SCAN", "program": "dft", "energy_above_hull_meV_per_atom": 77, "band_gap_eV": 0.28, "magnetic_order": "none"}, "notes_on_the_results": {"notes": ["With 1% less and more volume (steps of 0.01 in ln V), and the shape and atoms relaxed, the pressure changes by +0.63 and −0.61 GPa, which is a bulk modulus of 62.0 GPa. Each 1% of volume changes a by 0.29%, b by 0.37% and c by 0.34%.", "The r²SCAN gap changes by −52 meV when squeezed and by +50 meV when stretched, so dE/d ln V is 5.11 eV and dE/dP is −82.4 meV per GPa.", "The least direct gap changes by −41 meV when squeezed and by +39 meV when stretched, so its dE/d ln V is 4.02 eV and its dE/dP is −64.9 meV per GPa."]}, "run_times": {"this_property": ["r²SCAN relaxation in a fixed cell, 6 runs (16 atoms, 180 k-points): from 10 s (1 step) to 27 s (5 steps) on 16 vCPUs (AMD EPYC), summing to 1.8 min.", "r²SCAN single point with band energies, 3 runs (16 atoms, 80 k-points): from 12 s to 14 s (both of those: bands at 90 k-points) on 16 vCPUs (AMD EPYC), summing to 39 s.", "Together these used 40 vCPU-minutes."]}}